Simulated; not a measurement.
{"formula": "HfZr3O8", "space_group": "I-42m", "property": "pair of antisites", "of": {"defect": "Hf and Zr on each other's sites", "charge": 0}, "method": {"name": "r²SCAN supercell, relaxed in a fixed cell", "program": "dft", "known_error": "It wasn't checked against measurement; in seven tests a larger cell changed it by up to 0.34 eV, and may change it by more where the two atoms aren't neighbours or leave their sites."}, "notes": ["Two nearby atoms of unlike elements, from among Hf and Zr, were exchanged in a supercell of 96 atoms that repeats every 10.2 Å, and all atoms were relaxed in the fixed cell.", "Only the neutral defect was calculated, though in a crystal with a gap a charged one may cost less.", "An element's sites are numbered in the order in which the structure lists them.", "The values leave out spin–orbit coupling.", "The remaining notes are on the crystal's structure and ground state.", "The gap in r²SCAN is typically 20 to 30% too narrow, by our tests."], "structure": {"cell": {"a": 5.084, "c": 10.444}, "sites": [["Hf", "2a", 0, 0, 0], ["Zr", "2b", 0, 0, 0.5], ["Zr", "4d", 0, 0.5, 0.25], ["O", "8i", 0.2487, 0.2487, 0.098], ["O", "8i", 0.2501, 0.2501, 0.8487]], "relaxed_in": "r²SCAN", "starting_structure": "an ordered model of a disordered alloy, made by putting other elements into a structure from the Materials Project or the Crystallography Open Database and relaxing it with the learned potential PET-OMat"}, "values": {"energy_to_exchange_two_nearby_atoms_eV": 0.0}, "ground_state": {"method": "r²SCAN", "program": "dft", "energy_above_hull_meV_per_atom": 32, "magnetic_order": "none"}, "notes_on_the_results": {"notes": ["The cheapest pair is Hf–Zr2 (3.64 Å), whose exchange takes 0.00 eV.", "The mean distance to the atoms that were nearest to each site goes from 2.06 to 2.07 Å with Zr on Hf's site (4 O) and from 2.07 to 2.06 Å with Hf on Zr2's site (4 O).", "The crystal's gap in r²SCAN is 4.72 eV, and the swap leaves no level deep in it, and no free electrons or holes.", "A learned potential (PET-OMat) gave DFT its first guesses, and found no other low minimum by pushing the atoms around this pair, leaving aside any in which it goes back. Also relaxed: Hf–Zr1 (3.60 Å), at the same energy."]}, "run_times": {"this_property": ["The learned potential PET-OMat, relaxations of a supercell with an antisite pair (96 atoms, 2 defect positions): 48 s on 16 vCPUs (AMD EPYC).", "r²SCAN relaxation in a fixed cell, 3 runs (96 atoms, 9 k-points, 4 steps): 34 to 48 s each on 16 vCPUs (AMD EPYC), summing to 2.2 min.", "r²SCAN single point, 6 runs (96 atoms): from 43 s (16 k-points) to 78 s (9 k-points, spin-polarised) on 16 vCPUs (AMD EPYC), summing to 6.2 min.", "r²SCAN single point, 2 runs (12 atoms): 7 s (72 k-points) and 9 s (128 k-points) on 4 vCPUs (AMD EPYC).", "Together these used 2.5 vCPU-hours.", "Its runs, timed or not, include those on the perfect crystal."]}}